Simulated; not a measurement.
{"formula": "Ca3Au4Ge4", "space_group": "Immm", "property": "plasma frequency and Fermi velocity", "method": {"name": "r²SCAN", "program": "The DFT code and BoltzTraP2 26.3.1", "known_error": "In our tests on 28 metals, its plasma frequencies missed the measured ones by 13% in the median and were mostly too high, most of all in the magnets Fe and FeSn, at 1.7 and 2.6 times the measured."}, "notes": ["BoltzTraP2 interpolated the bands from 2568 irreducible k-points. The sums over the Fermi surface are at 300 K, without spin–orbit coupling. The plasma frequency is Drude's, unscreened. All electrons are taken to have one mean free path λ, which isn't calculated. Correlations that make electrons heavier are left out."], "structure": {"cell": {"a": 4.231, "b": 4.392, "c": 25.665}, "sites": [["Ca", "2a", 0, 0, 0], ["Ca", "4j", 0.5, 0, 0.352], ["Au", "4i", 0, 0, 0.2533], ["Au", "4j", 0.5, 0, 0.0943], ["Ge", "4i", 0, 0, 0.4527], ["Ge", "4j", 0.5, 0, 0.1917]], "relaxed_in": "r²SCAN", "starting_structure": "a calculated one from the Open Quantum Materials Database"}, "values": {"plasma_frequency_eV": 4.36, "rms_fermi_velocity_1e5_m_per_s": 6.0, "resistivity_times_mean_free_path_1e-16_ohm_m2": 16.6, "lowest_plasma_frequency_eV": 4.06, "highest_plasma_frequency_eV": 4.77, "resistivity_times_mean_free_path_along_best_axis_1e-16_ohm_m2": 14.9, "resistivity_times_mean_free_path_along_worst_axis_1e-16_ohm_m2": 19.4}, "ground_state": {"method": "r²SCAN", "program": "dft", "energy_above_hull_meV_per_atom": 49, "magnetic_order": "none"}, "notes_on_the_results": {"notes": ["The plasma frequency is 4.77 eV along b, 4.21 along a and 4.06 along c, with a root mean square of 4.36. On their own k-mesh, these sums have 0.44 states per eV and atom at the Fermi level.", "The resistivity times λ is 14.9 × 10⁻¹⁶ Ω m² along b, 16.1 along a and 19.4 along c, with a harmonic mean of 16.6."]}, "run_times": {"this_property": ["r²SCAN single point with band energies, 10 runs (11 atoms, 200 k-points): from 23 s (bands at 157 k-points) to 66 s (bands at 1,284 k-points) on 16 vCPUs (Intel Xeon), summing to 7.1 min.", "BoltzTraP2, band interpolation and Boltzmann transport, 5 runs (11 atoms, 8 bands): from 5 s (75 irreducible k-points) to 34 s (2,568 irreducible k-points) on 4 vCPUs (Intel Xeon), summing to 61 s.", "Together these used 2.0 vCPU-hours."]}}